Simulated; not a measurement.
{"formula": "AuVTe4", "space_group": "C2/m", "property": "altermagnetism and spin splitting", "method": {"name": "r²SCAN+rVV10", "program": "dft", "known_error": "Its classing of a given order agreed with a second analysis for all 137 antiferromagnets in our tests, so it is as sure as the calculated order and structure."}, "notes": ["The values leave out spin–orbit coupling.", "The remaining notes are on the crystal's structure and ground state.", "r²SCAN+rVV10 can give a metal moments that are too large, or that the real one lacks, and can choose the wrong order."], "caution": "The crystal's structure or ground state is in some doubt; see the notes after the results.", "values": {"is_altermagnet": false, "largest_spin_moment_within_a_sphere_μB": 1.92}, "structure": {"cell": {"a": 13.301, "b": 3.91, "c": 7.424, "beta": 123.31}, "sites": [["Au", "2a", 0, 0, 0], ["V", "2d", 0, 0.5, 0.5], ["Te", "4i", 0.1196, 0, 0.8076], ["Te", "4i", 0.3458, 0, 0.6396]], "relaxed_in": "r²SCAN+rVV10", "starting_structure": "a calculated one from the Alexandria database"}, "ground_state": {"method": "r²SCAN+rVV10", "program": "dft", "energy_above_hull_meV_per_atom": 72, "magnetic_order": "antiferromagnetic"}, "notes_on_the_results": {"notes": ["In the calculated order, spins are parallel out to 3.91 Å, and opposed in all of the V–V pairs at 6.93 Å and in none at 7.00 Å. The real crystal's pattern can be another.", "It isn't an altermagnet, since a translation takes one spin's atoms to the other's, which makes the two spins' bands the same at every k-point. None of the orders that were searched is one.", "The remaining notes are on the crystal's structure and ground state.", "Another structure of this formula, one built by analogy with a form of AuCrTe₄, in space group P2/m, lies 38 meV per atom below the crystal."]}}